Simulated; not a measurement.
{"formula": "SrSe", "space_group": "Fm-3m", "property": "the elastic constants, and the bulk, shear and Young's moduli", "method": {"name": "small strains, starting from the crystal as relaxed in BLYP", "program": "our DFT code", "run_in": "BLYP", "as_run": ["Our DFT code strained the relaxed crystal, in BLYP."], "in_general": "The cell is strained slightly along each independent direction, its atoms are relaxed, and the elastic constants are read from the stresses, in the ground state's own method and magnetic order. The moduli are Hill's means for a dense polycrystal at 0 K. They say how a perfect crystal gives at first, and nothing of when it yields or breaks. Our DFT code, VASP or ABINIT gives the forces and stresses, and our own scripts fit the constants to them. Outside our DFT code they also relax the atoms, and they correct VASP's stress for its cutoff."}, "notes": ["Our DFT code strained the relaxed crystal, in BLYP."], "values": {"bulk_modulus_in_GPa": 38, "shear_modulus_in_GPa": 26, "Young's_modulus_in_GPa": 63}, "structure": {"cell": {"a": 6.392}, "sites": [["Sr", "4a", 0, 0, 0], ["Se", "4b", 0.5, 0.5, 0.5]], "relaxed_in": "BLYP", "starting_structure": "a measured one from the Crystallography Open Database"}, "notes_on_the_results": {"notes": ["Elastic constants in GPa (atoms relaxed under strains of about 1%): C₁₁ = 81.9, C₁₂ = 15.8, C₄₄ = 21.9.", "A polycrystal, by Hill's mean: bulk modulus 37.8 GPa, shear modulus 25.8 GPa, Young's modulus 63.1 GPa, Poisson's ratio 0.22."]}, "run_times": {"this_calculation": ["Our DFT code, BLYP relaxation in a fixed cell for the elastic constants, 2 runs (2 atoms, 7×7×7 k-mesh, 1 step): 2 to 8 s each on 4 vCPUs (Intel Xeon)."]}}